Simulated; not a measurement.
{"formula": "Sc3MnGa3Ge2", "space_group": "P-62m", "property": "relaxed structure and formation energy", "method": {"name": "r²SCAN", "program": "dft", "known_error": "On magnetic metals in our tests, it missed measured formation enthalpies by 0.08 eV per atom and volumes by 2% on average."}, "notes": ["A learned potential took the relaxation's first steps, and DFT finished it. No distortion of lower symmetry was looked for, except any that an order of spins or orbitals brings, so the crystal may be unstable against one.", "The hull is built from a list of measured and predicted phases of these elements, in the same method. Most of those were relaxed by a learned potential and then loosely by DFT, which in a few left the potential's cell as it was.", "In our tests the cohesive energies of 22 transition metals missed by 0.4 eV per atom on average, and a compound carries its elements' errors in proportion.", "The states at the Fermi level are averaged over about 0.1 eV.", "Our list of phases has no other structure of this formula, so none was compared.", "r²SCAN can give a metal moments that are too large, or that the real one lacks, and can choose the wrong order."], "values": {"formation_energy_eV_per_atom": -0.633, "energy_above_hull_meV_per_atom": 25, "cohesive_energy_eV_per_atom": 4.14, "band_gap_eV": 0.0, "states_at_fermi_level_per_eV_per_atom": 0.52, "unenhanced_sommerfeld_coefficient_mJ_per_K2_per_mol_of_atoms": 1.22, "density_g_per_cm3": 5.79, "volume_Å3_per_atom": 17.33, "magnetic_order": "antiferromagnetic", "kind_of_order_is_decided_in_this_method": true, "net_moment_μB_per_formula_unit": 0.0, "dimensions_of_bonding": 3, "is_polar": false, "nearest_neighbours_Å": {"Mn–Ga": 2.56, "Ga–Ge": 2.61, "Sc–Mn": 2.8}, "neighbours": {"Sc": "1 Mn at 2.80 Å, 4 Ge at 2.84 Å, 6 Ga (2 at 3.05 and 4 at 3.14 Å) and 4 Sc at 3.51 Å", "Mn": "6 Ga at 2.56 Å and 3 Sc at 2.80 Å", "Ga": "2 Mn at 2.56 Å, 2 Ge at 2.61 Å, 2 Ga at 2.82 Å and 6 Sc (2 at 3.05 and 4 at 3.14 Å)", "Ge": "3 Ga at 2.61 Å and 6 Sc at 2.84 Å"}, "shortest_distances_of_other_pairs_Å": {"Ge–Ge": 3.89, "Mn–Mn": 3.96}, "lowest_mixture_of_other_formulas": [{"formula": "ScGe", "space_group": "Cmcm", "share_of_atoms": 0.444, "formation_energy_eV_per_atom": -0.895, "structure_is_from": "the Materials Project"}, {"formula": "ScGa2", "space_group": "Imma", "share_of_atoms": 0.333, "formation_energy_eV_per_atom": -0.624, "structure_is_from": "the Materials Project"}, {"formula": "MnGa", "space_group": "P4/mmm", "share_of_atoms": 0.222, "formation_energy_eV_per_atom": -0.236, "structure_is_from": "the Materials Project"}], "energy_above_that_mixture_meV_per_atom": 25}, "structure": {"cell": {"a": 6.74, "c": 3.964}, "sites": [["Sc", "3f", 0.4152, 0, 0], ["Mn", "1a", 0, 0, 0], ["Ga", "3g", 0.7586, 0, 0.5], ["Ge", "2d", "1/3", "2/3", 0.5]], "relaxed_in": "r²SCAN", "before_relaxation": {"source": "a calculated one from the Alexandria database", "space_group": "P-62m", "cell": {"a": 6.739, "c": 3.976}, "sites": [["Sc", "3f", 0.4124, 0, 0], ["Mn", "1a", 0, 0, 0], ["Ga", "3g", 0.7615, 0, 0.5], ["Ge", "2d", "1/3", "2/3", 0.5]]}}, "notes_on_the_results": {"notes": ["The formation energy is relative to hcp Sc (ferromagnetic in r²SCAN, unlike the real metal; the moments lower it by about 40 meV per atom), antiferromagnetic δ-Mn (lower in r²SCAN than its usual form), α-Ga and diamond Ge."]}, "run_times": {"relaxation_and_ground_state": ["The learned potential PET-OMat, first guess at the structure, which DFT may not use (9 atoms): 8 s on 4 vCPUs (Intel Xeon).", "r²SCAN single point, 5 runs (9 atoms): from 20 s (96 k-points, spin-polarised) to 2.3 min (832 k-points, spin-polarised) on 4 vCPUs, summing to 5.8 min.", "r²SCAN single point, 7 runs (18 atoms, spin-polarised): from 27 s to 2.9 min (both of those: 180 k-points, light settings) on 16 vCPUs (AMD EPYC), summing to 8.0 min.", "r²SCAN relaxation, 2 runs (spin-polarised): 78 s (9 atoms, 360 k-points, 7 steps) and 2.0 min (18 atoms, 180 k-points, 5 steps) on 16 vCPUs (AMD EPYC).", "r²SCAN single point with band energies (18 atoms, 448 k-points, bands at 88 k-points, spin-polarised): 87 s on 16 vCPUs (Intel Xeon).", "Together these used 3.8 vCPU-hours."]}}